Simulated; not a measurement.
{"formula": "Tl3VSe2S2", "space_group": "Fmm2", "property": "relaxed structure and formation energy", "method": {"name": "r²SCAN+rVV10", "program": "our DFT code"}, "notes": ["The values with spin–orbit coupling rest on a further run, with no atom moved. All the others leave it out. In our tests on six compounds, our DFT code and VASP differed by 0.01 eV per atom on average in the coupling's effect on the formation energy.", "The hull is built from a list of measured and predicted phases of these elements, in the same method. Most of those were relaxed by a learned potential and then loosely by DFT, which in a few left the potential's cell as it was.", "In our tests the cohesive energies of 22 transition metals missed by 0.4 eV per atom on average, and a compound carries its elements' errors in proportion.", "Without spin–orbit coupling, which lowers free atoms of Tl, Pb, Bi and Po, the cohesive energy is too high.", "A label such as Tl1 counts that element's sites, in the structure's order.", "Our list of phases has no other structure of this formula, so none was compared.", "The relaxed crystal is itself among the listed phases, one from the Materials Project.", "The gap in r²SCAN+rVV10 is typically 20 to 30% too narrow, by our tests."], "values": {"formation_energy_eV_per_atom": -0.678, "energy_above_hull_meV_per_atom": 0, "cohesive_energy_eV_per_atom": 3.62, "band_gap_eV": 1.53, "gap_is_direct": true, "least_direct_gap_eV": 1.53, "density_g_per_cm3": 6.65, "volume_Å3_per_atom": 27.67, "magnetic_order": "none", "formation_energy_with_spin_orbit_eV_per_atom": -0.625, "band_gap_with_spin_orbit_eV": 1.5, "least_direct_gap_with_spin_orbit_eV": 1.5, "dimensions_of_bonding": 3, "is_polar": true, "nearest_neighbours_Å": {"V–S": 2.14, "V–Se": 2.29, "Tl–S": 3.04}, "neighbours": {"Tl1": "2 S at 3.04 Å and 2 Se at 3.22 Å [TlS₂Se₂, with angles of 70, 72 and 132°; 2 more Se at 3.82 Å]", "Tl2": "2 S at 3.05 Å and 2 Se at 3.19 Å [TlS₂Se₂, with angles of 71, 120, 130 and 143°; 2 more Se at 3.56 Å]", "V": "2 S at 2.14 Å and 2 Se at 2.29 Å [VS₂Se₂ tetrahedron]", "Se": "1 V at 2.29 Å and 3 Tl (2 at 3.19 and 1 at 3.22 Å)", "S": "1 V at 2.14 Å and 3 Tl (1 at 3.04 and 2 at 3.05 Å)"}, "shortest_distances_of_other_pairs_Å": {"Tl–V": 3.74, "Tl–Tl": 3.82}, "lowest_mixture_of_other_formulas": [{"formula": "Tl3VS4", "space_group": "I-43m", "share_of_atoms": 0.5, "formation_energy_eV_per_atom": -0.722, "structure_is_from": "the Materials Project"}, {"formula": "Tl3VSe4", "space_group": "I-43m", "share_of_atoms": 0.5, "formation_energy_eV_per_atom": -0.632, "structure_is_from": "the Materials Project"}], "energy_above_that_mixture_meV_per_atom": -1}, "structure": {"cell": {"a": 10.512, "b": 11.012, "c": 7.649}, "sites": [["Tl", "4a", 0, 0, 0], ["Tl", "8b", 0.25, 0.25, 0.0477], ["V", "4a", 0, 0, 0.5108], ["Se", "8c", 0, 0.1714, 0.341], ["S", "8d", 0.1653, 0, 0.6747]], "relaxed_in": "r²SCAN+rVV10", "before_relaxation": {"source": "a calculated one from the Materials Project", "space_group": "Fmm2", "cell": {"a": 10.993, "b": 11.077, "c": 7.808}, "sites": [["Tl", "4a", 0, 0, 0], ["Tl", "8b", 0.25, 0.25, 0.0101], ["V", "4a", 0, 0, 0.5105], ["Se", "8c", 0, 0.1696, 0.3361], ["S", "8d", 0.1608, 0, 0.6673]]}}, "notes_on_the_results": {"notes": ["DFT reaches this structure both by itself and after a learned potential has taken the relaxation's first steps. No distortion of lower symmetry was looked for, except any that an order of spins or orbitals brings, so the crystal may be unstable against one.", "Through its 2 Se and 2 S, each Tl shares edges with 2 V, and corners with 8 Tl (Tl–S/Se–Tl 111 to 129°). Through its 2 Se and 2 S, V shares edges with 6 Tl.", "The formation energy is relative to hcp Tl, bcc V, trigonal Se and orthorhombic S₈.", "No moments survive from a start with parallel spins.", "The band gap is direct, at the zone-boundary point k = (1, 0, 0). Here k is in the reciprocal axes of the conventional cell."], "on_the_method": {"known_error": "On compounds with a large volume per atom in our tests, it missed measured formation enthalpies by 0.06 eV per atom and volumes by 1.7% on average. Its competing phases and elements may have used any of our builds. Put on one zero, their energies agreed within 0.13 meV per atom in nine of ten, but about one magnetic run in fifty ended in another state."}}, "run_times": {"relaxation_and_ground_state": ["Our DFT code, r²SCAN+rVV10 single point, 3 runs (8 atoms): from 7 s (3×3×3 k-mesh) to 15 s (36 k-points, spin-polarised) on 4 vCPUs (AMD EPYC), summing to 34 s.", "Our DFT code, r²SCAN+rVV10 relaxation, 2 runs (8 atoms): 15 s (3×3×3 k-mesh, 6 steps) and 22 s (36 k-points, 8 steps) on 4 vCPUs (AMD EPYC).", "Our DFT code, r²SCAN+rVV10 relaxation (8 atoms, 192 k-points, 4 steps): 9 s on 16 vCPUs (AMD EPYC).", "Our DFT code, r²SCAN+rVV10 single point with band energies, 2 runs (8 atoms, 36 k-points): 8 s (bands at 4 k-points) and 15 s (bands at 57 k-points) on 4 vCPUs (AMD EPYC).", "Our DFT code, r²SCAN+rVV10+SOC single point with band energies (8 atoms, 3×3×3 k-mesh, bands at 7 k-points): 23 s on 4 vCPUs (Intel Xeon).", "Together these used 10 vCPU-minutes."]}}